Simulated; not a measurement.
{"material": "amorphous Si₂₄As₇Se₆₉", "family": "selector and phase-change alloys", "design": {"base": "Se", "second": "As", "second_percent": 7, "third": "Si", "third_percent": 24, "fourth": null, "fourth_percent": 0}, "nominal_atomic_percent": {"As": 7.0, "Se": 69.0, "Si": 24.0}, "method": "One cell of this glass, which learned potentials quenched from the melt and DFT then relaxed. One cell's values scatter about the glass's. The melts were cooled under a load, which was chosen to bring six trial glasses near their measured densities. So fast a quench leaves more disorder than a real glass has, and the composition may really crystallise or unmix. VASP then calculated the cells in r²SCAN+rVV10 at one k-point, without spin. A cell counts as relaxed if no force is over 0.15 eV/Å. A learned potential proposes how the ions follow a strain or a field, and directions in which it slides are pinned. That can leave one cell's modulus a fifth too high. The moduli are Voigt's averages, an upper bound. Neighbours are counted within 0.4 Å of the sum of their covalent radii but not across four-membered rings, and their means are over the atoms. The mean bond length averages each kind of bond's median. The formation energy is from the elements' crystals and molecules, whose runs had their own cutoff and k-meshes, with no correction. The electrons' responses are plain r²SCAN's. The spectrum is of independent electrons on a finer mesh, with the empty bands raised by HSE06's shift. Tauc's line is fitted where α is 100,000 to 400,000 per cm. The index is at 1550 nm, from that spectrum alone. The index leaves out the defects' absorption, below the Tauc gap or under 0.25 eV in r²SCAN. A nearly gapless cell's index can be a fifth from the others'.", "check_against_measurements": {"summary": "Against measurements on chalcogenide films and glasses, this method's mean error, and its root-mean-square error in a change, were: density 3% low and 4% (32 cases, and 1 with no value); Young's modulus 14% low and 20% (32 cases); index 7% high and 11% (18 cases); dielectric constant κ 4% high and 24% (8 cases, and 2 with no value); Tauc gap 22% low and 29% (27 cases). Over amorphous materials of all sorts, they were 1% high and 2% for 50 bond lengths, and 1% high and 13% for 53 coordination numbers. Between like materials the Tauc gap did no better than predicting no change. There were too few cases to judge dielectric constant κ. No formation energy or thermal conductivity was compared.", "properties": {"density": {"bar": "met", "least_change_taken_as_resolved": "10%"}, "Young's modulus": {"bar": "missed, with an error in a change of 20%, against a bar of 13% and 44% for predicting no change", "least_change_taken_as_resolved": "22%"}, "refractive index": {"bar": "missed, with an error in a change of 11%, against a bar of 3.5% and 22% for predicting no change", "least_change_taken_as_resolved": "13%"}, "mean bond length": {"bar": "missed, with an error in a change of 2.7% among films, against a bar of 2% and 22% for predicting no change", "least_change_taken_as_resolved": "4%"}, "mean coordination number": {"bar": "missed, with an error in a change of 13% (15% among films), against a bar of 10% and 69% for predicting no change", "least_change_taken_as_resolved": "17%"}}, "failed": {"Tauc gap, between like materials": "an error in a change of 29%, against a bar of 9% and 24% for predicting no change"}}, "atoms_in_the_cell": {"As": 8, "Se": 70, "Si": 24}, "density_g_per_cm3": 3.487, "youngs_modulus_gpa": 10.231, "mean_coordination": 2.549, "mean_bond_length_angstrom": 2.32, "formation_energy_ev_per_atom": -0.302, "static_dielectric_constant": 5.886, "refractive_index": 2.174, "tauc_gap_ev": 2.407, "bulk_modulus_gpa": 9.479, "shear_modulus_gpa": 3.875, "electronic_dielectric_constant": 4.722, "hse06_gap_between_levels_at_gamma_ev": 2.229, "failures": [], "structure_from_the_learned_potential": {"cubic_cell_side_angstrom": 14.877, "positions_angstrom": {"As": [[0.399, 13.058, 6.759], [6.988, 14.414, 4.204], [4.604, 11.389, 1.639], [1.908, 13.779, 1.868], [7.808, 0.934, 11.11], [14.572, 9.329, 8.864], [7.446, 1.849, 7.148], [5.514, 5.023, 3.06]], "Se": [[10.692, 3.382, 5.174], [5.869, 5.371, 6.621], [8.602, 0.199, 5.884], [9.479, 9.238, 1.727], [2.854, 8.008, 10.058], [3.259, 1.64, 14.082], [2.75, 13.151, 7.311], [13.547, 1.115, 11.09], [12.511, 0.335, 7.268], [9.048, 13.881, 10.352], [6.063, 0.306, 8.419], [12.642, 3.882, 8.005], [13.584, 9.9, 6.735], [14.517, 3.735, 4.65], [1.189, 4.383, 0.954], [2.385, 6.908, 6.499], [3.439, 4.313, 4.12], [0.257, 9.733, 12.808], [9.412, 1.669, 12.764], [3.322, 7.456, 2.23], [12.512, 12.64, 12.15], [5.782, 5.689, 8.962], [9.97, 1.516, 2.397], [14.415, 6.915, 8.956], [11.773, 13.154, 6.388], [9.497, 5.992, 7.657], [14.748, 0.539, 6.53], [9.365, 2.322, 8.616], [12.239, 13.95, 3.051], [6.081, 3.407, 12.389], [6.913, 3.111, 3.764], [8.086, 9.102, 10.078], [5.691, 12.03, 9.971], [8.168, 11.837, 7.495], [2.101, 4.412, 9.381], [8.445, 4.207, 0.42], [3.608, 0.845, 4.555], [13.821, 6.091, 13.169], [12.484, 4.704, 1.522], [6.773, 1.102, 0.51], [6.393, 7.908, 0.075], [14.475, 7.912, 1.205], [1.975, 12.37, 3.82], [13.43, 2.926, 2.711], [4.708, 4.206, 0.955], [13.336, 0.513, 14.73], [1.885, 1.036, 2.946], [6.549, 9.178, 3.655], [14.431, 12.665, 9.03], [5.441, 9.183, 7.471], [9.023, 6.202, 3.883], [9.819, 9.13, 5.618], [8.661, 12.789, 3.553], [13.944, 11.793, 0.678], [3.334, 1.285, 10.608], [6.771, 11.561, 0.618], [3.37, 10.391, 14.66], [6.084, 8.428, 11.161], [4.198, 13.683, 1.143], [5.58, 12.659, 5.201], [2.6, 3.301, 7.342], [11.049, 10.819, 9.155], [12.574, 9.394, 10.267], [11.799, 9.336, 13.747], [0.123, 2.517, 12.33], [6.15, 14.574, 12.434], [3.155, 6.849, 13.642], [10.275, 13.167, 0.239], [1.165, 13.773, 12.609], [12.517, 6.659, 5.382]], "Si": [[12.719, 11.685, 7.874], [13.851, 14.411, 12.724], [1.892, 1.054, 12.364], [10.062, 14.105, 2.32], [3.457, 13.511, 5.159], [10.266, 6.881, 5.685], [4.13, 8.308, 0.233], [3.647, 5.017, 6.253], [4.992, 7.813, 9.246], [12.644, 4.411, 5.763], [12.458, 13.523, 0.83], [10.423, 3.91, 7.382], [1.75, 6.556, 8.664], [14.286, 5.745, 0.525], [13.801, 8.23, 13.921], [3.015, 5.734, 0.754], [8.712, 8.45, 3.737], [13.348, 10.998, 13.503], [7.237, 9.514, 1.483], [4.779, 1.507, 12.372], [7.964, 2.479, 1.857], [7.669, 2.588, 13.88], [6.831, 10.473, 8.749], [7.298, 13.332, 9.01]]}}, "structure_relaxed_by_dft": {"cubic_cell_side_angstrom": 14.796, "positions_angstrom": {"As": [[0.351, 13.012, 6.71], [6.947, 14.303, 4.118], [4.54, 11.421, 1.693], [1.836, 13.839, 1.858], [7.785, 0.918, 11.06], [14.43, 9.323, 8.858], [7.311, 1.894, 7.137], [5.503, 5.003, 2.995]], "Se": [[10.686, 3.353, 5.17], [5.907, 5.471, 6.484], [8.485, 0.281, 5.828], [9.426, 9.185, 1.732], [2.846, 7.966, 9.964], [3.184, 1.642, 13.994], [2.712, 13.092, 7.264], [13.409, 1.119, 10.966], [12.372, 0.359, 7.255], [9.048, 13.805, 10.298], [6.012, 0.292, 8.413], [12.558, 3.859, 8.062], [13.463, 9.856, 6.7], [14.503, 3.761, 4.693], [1.195, 4.318, 0.933], [2.364, 6.85, 6.418], [3.445, 4.278, 4.042], [0.245, 9.587, 12.724], [9.433, 1.699, 12.666], [3.315, 7.38, 2.228], [12.418, 12.542, 12.032], [5.703, 5.601, 8.824], [9.974, 1.495, 2.44], [14.335, 6.896, 8.885], [11.574, 13.128, 6.35], [9.418, 5.964, 7.66], [14.577, 0.568, 6.436], [9.289, 2.268, 8.555], [12.274, 13.842, 3.03], [6.083, 3.359, 12.308], [6.876, 3.083, 3.756], [8.093, 8.998, 10.024], [5.709, 11.927, 9.95], [8.156, 11.78, 7.43], [2.0, 4.332, 9.261], [8.461, 4.187, 0.443], [3.721, 0.844, 4.502], [13.626, 5.987, 13.125], [12.418, 4.553, 1.572], [6.802, 1.07, 0.508], [6.343, 7.946, 0.059], [14.342, 7.803, 1.238], [1.952, 12.348, 3.751], [13.4, 2.834, 2.829], [4.701, 4.162, 0.891], [13.302, 0.513, 14.615], [1.898, 1.123, 3.042], [6.484, 9.14, 3.657], [14.263, 12.628, 8.959], [5.458, 9.105, 7.405], [8.976, 6.16, 3.904], [9.763, 9.106, 5.62], [8.716, 12.712, 3.627], [13.935, 11.715, 0.604], [3.365, 1.259, 10.52], [6.738, 11.604, 0.71], [3.288, 10.381, 14.654], [6.073, 8.374, 11.099], [4.121, 13.678, 1.07], [5.564, 12.587, 5.199], [2.785, 3.251, 7.295], [10.902, 10.747, 9.118], [12.413, 9.317, 10.243], [11.697, 9.278, 13.693], [0.086, 2.503, 12.209], [6.133, 14.459, 12.42], [3.118, 6.842, 13.547], [10.252, 13.067, 0.25], [1.143, 13.682, 12.392], [12.468, 6.638, 5.384]], "Si": [[12.544, 11.641, 7.803], [13.752, 14.33, 12.587], [1.87, 1.05, 12.23], [10.081, 14.007, 2.338], [3.445, 13.45, 5.125], [10.218, 6.857, 5.702], [4.076, 8.301, 0.24], [3.693, 5.01, 6.168], [4.989, 7.75, 9.184], [12.609, 4.4, 5.81], [12.444, 13.436, 0.799], [10.362, 3.89, 7.378], [1.741, 6.502, 8.58], [14.174, 5.639, 0.545], [13.678, 8.131, 13.869], [3.001, 5.689, 0.72], [8.649, 8.408, 3.745], [13.272, 10.904, 13.378], [7.188, 9.52, 1.499], [4.761, 1.468, 12.329], [7.968, 2.455, 1.876], [7.691, 2.578, 13.809], [6.844, 10.391, 8.699], [7.291, 13.247, 8.963]]}}, "run_times": ["melt and quench on a learned NEP in LAMMPS, and an anneal on PET-MAD-S 1.6, 6 runs (98 to 102 atoms): 774 to 1,223 s each on 4 vCPUs (AMD EPYC, Intel Xeon).", "r²SCAN+rVV10 relaxation in VASP, 6 runs (98 to 102 atoms): 312 to 1,192 s each on 16 vCPUs (AMD EPYC, Intel Xeon).", "r²SCAN response to a field in VASP, 4 runs (98 to 102 atoms): 1,362 to 2,234 s each on 16 vCPUs (AMD EPYC, Intel Xeon).", "r²SCAN+rVV10 force constants in VASP, 4 runs (98 to 102 atoms): 637 to 851 s each on 16 vCPUs (AMD EPYC, Intel Xeon).", "r²SCAN+rVV10 elastic constants in VASP, 6 runs (98 to 102 atoms): 745 to 1,781 s each on 16 vCPUs (AMD EPYC).", "HSE06 levels in VASP, 4 runs (98 to 102 atoms): 131 to 209 s each on 16 vCPUs (AMD EPYC, Intel Xeon).", "r²SCAN optical spectrum in VASP, 4 runs (98 to 102 atoms): 433 to 992 s each on 16 vCPUs (AMD EPYC, Intel Xeon)."]}